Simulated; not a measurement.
{"formula": "Fe4Rh5Au", "space_group": "P4/mmm", "property": "optical response and colour of a metal", "method": {"name": "r²SCAN", "program": "dft", "known_error": "In our tests on 21 metals, its reflectance near 633 nm missed the measured one by 4 percentage points in the median, but by 19 to 28 in copper, TiN and AuAl₂, and in an earlier test by 38 in VN."}, "notes": ["The spectrum is that of independent particles, without local fields or spin–orbit coupling. The free electrons' damping isn't calculated, but taken as 0.1 eV. The transitions between bands are smeared by 0.1 eV, and their lifetimes, which would smooth peaks and dips, are left out.", "A reflectance is a flat surface's at normal incidence, and the colour is that of its mirror reflection in daylight. They and ε are means over polarisations. The film is free-standing and has that mean ε, and the sunlight is AM1.5G. The sphere is far smaller than the wavelength, and a value for a range is a mean over photon energy.", "These are the figures of the magnetic order that is given, and can change much with that order. The plasma energy and colour can be far off if the moments are false.", "The lowest plasmon is taken as the first energy at which ε₁ rises through zero with an ε₂ under 2, or under 5 if that zero is sharp.", "The remaining notes are on the crystal's structure and ground state.", "r²SCAN puts the magnetic metals Cr, Fe and Co too low in energy beside many of their compounds, so one that has been made can seem unstable, most of all where that element is among its competing phases.", "The magnetic orders were compared without spin–orbit coupling, which is strong on Rh, and can change which is lowest.", "r²SCAN can give a metal moments that are too large, or that the real one lacks, and can choose the wrong order."], "caution": "The crystal's structure or ground state is in some doubt; see the notes after the results.", "values": {"unscreened_plasma_energy_of_free_electrons_eV": 5.0, "least_unscreened_plasma_energy_over_polarisations_eV": 4.15, "polarisation_of_plasmon_and_onset": "across c", "lowest_plasmon_eV": null, "interband_onset_eV": null, "reflectance_percent": {"450 nm": 60, "550 nm": 60, "633 nm": 59, "650 nm": 59}, "permittivity_at_633_nm": {"ε1": 3.5, "ε2": 31}, "interband_ε2": {"0.5 eV": 23, "0.75 eV": 21, "1 eV": 29, "1.25 eV": 37, "1.5 eV": 34, "2 eV": 30, "3 eV": 21, "5 eV": 6.0}, "colour_CIELAB": {"L*": 82, "a*": 0, "b*": -1, "C*": 1}, "sunlight_absorbed_by_an_opaque_piece_percent": 39, "daylight_through_a_10_nm_film_percent": 14, "width_of_hyperbolic_range_eV": 0.0, "absorption_of_a_small_sphere_in_water_um2_per_um3": {"400 to 700 nm": 10, "700 to 1350 nm": 3.8}, "mean_interband_ε2_from_800_to_2500_nm": 29}, "structure": {"cell": {"a": 2.999, "c": 15.49}, "sites": [["Fe", "2g", 0, 0, 0.0974], ["Fe", "2g", 0, 0, 0.2926], ["Rh", "1c", 0.5, 0.5, 0], ["Rh", "2h", 0.5, 0.5, 0.1918], ["Rh", "2h", 0.5, 0.5, 0.3788], ["Au", "1b", 0, 0, 0.5]], "relaxed_in": "r²SCAN", "starting_structure": "a calculated one from the Alexandria database"}, "ground_state": {"method": "r²SCAN", "program": "dft", "energy_above_hull_meV_per_atom": 1, "magnetic_order": "ferromagnetic"}, "notes_on_the_results": {"notes": ["The free electrons' plasma energy is 5.00 eV (5.4 across c and 4.2 along c). The plasmon is given for light polarised across c, where the crystal conducts best. That polarisation's ε₁ first rises through zero at 0.87 eV, but with an ε₂ of 24 that is too damped to count as a plasmon. That polarisation has no plasmon up to 24 eV.", "Up to 8 eV, the mean ε₂ of the transitions between bands has a local peak of 38 at 1.3 eV. For light polarised across c, the ε₂ of the transitions between bands is already over 1 at 0.3 eV, the lowest energy that is looked at, so no onset is given.", "At 633 nm, depending on the polarisation, it reflects 60% across c and 57% along c, a contrast of 2 points by the unrounded values.", "The absorption of a small sphere of it in water has no strong, clear peak between 0.5 and 5 eV, but rises to 84 μm² per μm³ by 5 eV. The sphere's plasmon needs ε₁ near −3.5 and a small ε₂.", "From 2.15 eV to 2.37 eV, ε₁ is negative for one polarisation and positive for another, and that is the widest of several such stretches. But to count as hyperbolic it has to be larger in size than ε₂ in both, and no such range is 0.05 eV wide. Within that stretch it comes nearest at 2.26 eV, where ε is −2.0 + 29i across c and 2.1 + 28i along c.", "The remaining notes are on the crystal's structure and ground state.", "The crystal's relaxation moved far from the starting structure."]}, "run_times": {"this_property": ["r²SCAN single point with independent-particle optics (10 atoms, 676 k-points, 338-point k-mesh for the optics, 185 bands, k·p interpolation between the k-points, spin-polarised): 85 s on 16 vCPUs (AMD EPYC)."]}}